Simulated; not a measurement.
{"formula": "CuFeS2", "space_group": "I-42d", "property": "the electronic and static permittivities, Born charges and optical vibrations at Γ", "method": {"name": "the dielectric response, starting from the crystal as relaxed in r²SCAN+D4", "program": "our DFT code", "run_in": "PBEsol+U", "as_run": ["Perturbation theory here doesn't take r²SCAN+D4 with spin, so the crystal was relaxed again in PBEsol+U, with a U of 3.5 eV on Fe. Its cell is then 0.1% larger, and its gap on the k-mesh is 0.71 eV."], "in_general": "Perturbation theory gives the electronic permittivity and Born charges, without dispersion corrections. Where it can't take the ground state's functional, the crystal is relaxed in another. Harmonic vibrations give the ions' part. Against measurements, r²SCAN's electronic permittivity was typically 5% off (HSE06's 2%), at worst 31% high or 66% low, and the top frequency 3%. Across 120 crystals, r²SCAN's static permittivity was typically 4% off below 20, and 21% above. Our DFT code gives the electrons' response and force constants. A repeat uses VASP. Our own scripts take slopes where VASP gives only forces or Berry phases, impose symmetry and sum rules, find the modes, and apply Gonze and Lee's formulas.", "caveats": ["In our tests on other crystals, without a U, PBEsol's electronic permittivity was typically 10% above measurement, and more at narrow gaps."]}, "notes": ["Our DFT code calculated the response to a field and the vibrations at Γ by perturbation theory in PBEsol+U, for the relaxed crystal, in its magnetic order."], "structure": {"cell": {"a": 5.24, "c": 10.348}, "sites": [["Cu", "4a", 0, 0, 0], ["Fe", "4b", 0, 0, 0.5], ["S", "8d", 0.2545, 0.25, 0.125]], "relaxed_in": "r²SCAN+D4", "starting_structure": "a measured one from the Crystallography Open Database"}, "values": {"electronic_permittivity": 18.46, "static_permittivity": 21.1, "refractive_index": 4.297, "birefringence": 0.06, "lowest_optical_vibration_at_Γ_in_cm⁻¹": 80, "highest_vibration_at_Γ_without_the_longitudinal_shift_in_cm⁻¹": 352, "highest_vibration_at_Γ_with_the_longitudinal_shift_in_cm⁻¹": 372}, "notes_on_the_results": {"notes": ["Perturbation theory here doesn't take r²SCAN+D4 with spin, so the crystal was relaxed again in PBEsol+U, with a U of 3.5 eV on Fe. Its cell is then 0.1% larger, and its gap on the k-mesh is 0.71 eV. In our tests on other crystals, without a U, PBEsol's electronic permittivity was typically 10% above measurement, and more at narrow gaps.", "Electronic permittivity ε∞, with the ions held: 18.63 in the plane of a and b and 18.12 along c, with a mean of 18.46. Well below the gap and above the vibrations, the mean gives a refractive index of 4.297, and the birefringence is 0.060, with the lower index for a field along c.", "Born charges in e, as means over directions: Cu +0.55, Fe +2.85, S −1.70 (principal values −3.02, −1.62 and −0.47).", "Static permittivity, with the ions free and the cell held: 21.3 in the plane of a and b and 20.8 along c, with a mean of 21.1. Of the 2.68 that the ions add to the mean, 0.83 comes from the vibration at 326 cm⁻¹ (kinetic energy 65% S and 32% Fe), 0.67 from that at 352 cm⁻¹ (73% S and 26% Fe) and 0.58 from that at 346 cm⁻¹ (69% S and 31% Fe). The lowest vibration that adds 0.1 or more is at 281 cm⁻¹ (72% S and 23% Cu), and adds 0.17. The polar vibrations' mean frequency, weighted by what each adds and taken over inverse squares, is 291 cm⁻¹. That leaves out those under 100 cm⁻¹, which together add only 0.08.", "Optical vibrations at Γ, without the longitudinal shift, in cm⁻¹: 80* (×2), 93*, 98, 100* (×2), 187* (×2), 195, 281*, 285* (×2), 299, 302, 326* (×2), 327, 342, 346* (×2), 352*. Those marked * are infrared-active. The lowest one's kinetic energy is 70% Cu and 21% S, and the highest one's 73% S and 26% Fe. With the field that a long polar wave brings, the highest frequency in any direction is 372 cm⁻¹."]}, "run_times": {"this_calculation": ["Our DFT code, PBEsol+U single point, 3 runs (8 atoms, spin-polarised): from 17 s (75 k-points) to 46 s (256 k-points) on 4 vCPUs (Intel Xeon), summing to 1.8 min.", "Our DFT code, PBEsol+U relaxation (8 atoms, 147 k-points, spin-polarised, 5 steps): 89 s on 4 vCPUs (Intel Xeon).", "Our DFT code, PBEsol+U single point with band energies (8 atoms, 245 k-points, bands at 128 k-points, spin-polarised): 12 s on 16 vCPUs (AMD EPYC).", "Our DFT code, PBEsol+U single point with band energies, 2 runs (8 atoms, 245 k-points, spin-polarised): 44 s (bands at 15 k-points) and 49 s (bands at 28 k-points) on 4 vCPUs (Intel Xeon).", "Our DFT code, PBEsol+U DFPT Γ-point phonons, permittivity and Born charges with their ground state (8 atoms, 245 k-points, 384-point k-mesh for the field's response in a reduced basis, spin-polarised): 6.2 min on 16 vCPUs (AMD EPYC).", "Together these used 2.0 vCPU-hours."]}}